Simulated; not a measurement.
{"formula": "Fe3Co", "space_group": "Fm-3m", "property": "dilute substitutional solute", "of": {"solute": "Mn"}, "method": {"name": "r²SCAN supercell, relaxed in a fixed cell and corrected for its strain", "program": "dft", "known_error": "In pure non-magnetic metals, plain r²SCAN missed 22 measured heats of solution by 0.13 eV on average and up to 0.5, 32 changes of volume by 0.6 Å³ and up to 3.8, with transition metals' the worst, and 18 bindings with a vacancy by 0.07 eV and up to 0.2, and all three heats at saturation were 0.3 to 0.7 eV too high; no compound was checked; no magnet was checked in this functional."}, "notes": ["One atom of Mn took the place of one of Co or Fe in a ferromagnetic supercell of 64 atoms that repeats every 9.8 Å, and the atoms were relaxed in the fixed cell. Each of three unlike sites was calculated.", "No site between the atoms was calculated. Each relaxation kept its starting symmetry, so a lower form with less would have been missed. Zero-point motion and the entropy of vibrations are left out.", "An element's sites are numbered in the order in which the structure lists them.", "The remaining notes are on the crystal's structure and ground state.", "r²SCAN puts the magnetic metals Cr, Fe and Co too low in energy beside many of their compounds, so one that has been made can seem unstable, most of all where that element is among its competing phases.", "r²SCAN can give a metal moments that are too large, or that the real one lacks, and can choose the wrong order."], "caution": "The crystal's structure or ground state is in some doubt; see the notes after the results.", "structure": {"cell": {"a": 5.676}, "sites": [["Fe", "4a", 0, 0, 0], ["Fe", "8c", 0.25, 0.25, 0.25], ["Co", "4b", 0.5, 0.5, 0.5]], "relaxed_in": "r²SCAN", "starting_structure": "an ordered model of a disordered alloy, made by putting other elements into a structure from the Materials Project or the Crystallography Open Database and relaxing it with the learned potential PET-OMat"}, "values": {"replaces": "Co", "heat_of_solution_from_its_element_eV": 0.44, "chemical_potential_of_the_replaced_atom_for_that_heat_from_its_element_eV": -0.46, "heat_of_solution_at_saturation_eV": 0.55, "change_of_volume_Å3_per_solute_atom": 3.2, "solute_moment_μB": 3.2}, "ground_state": {"method": "r²SCAN", "program": "dft", "energy_above_hull_meV_per_atom": 17, "magnetic_order": "ferromagnetic"}, "notes_on_the_results": {"notes": ["Its heat of solution on Co is 0.44 eV, counted from antiferromagnetic δ-Mn (space group Im-3m, lower in r²SCAN than its usual form). That is for the growth of the host that favours the solute most, with a chemical potential, counted from the element at 0 K, of −0.46 eV for Co, in equilibrium with solid Fe₄Co from Alexandria. It would be 0.45 eV on Fe2 and 0.61 eV on Fe1, in the growth that favours each. At saturation the heat on Co is 0.55 eV, with chemical potentials, counted from the elements at 0 K, of −0.11 eV for Mn and −0.46 eV for Co, in equilibrium with solid Fe₄Co from Alexandria and solid Mn₂Co from our own calculations. That heat depends on how stable solid Fe₄Co and solid Mn₂Co really are, for which only a predicted structure was used. The higher that is, the less dissolves.", "Relaxing moves the nearest atoms: 14 Fe by 0.02 Å outwards on average. By the cell's stress and the host's bulk modulus, each atom of Mn would swell the crystal by 3.2 Å³, or 28% of a mean atom's volume. The Mn has a moment of 3.25 μB, along the host's. It changes the crystal's net moment by +1.02 μB.", "The remaining notes are on the crystal's structure and ground state.", "Another structure of this formula, one from the Materials Project in space group P4/mmm, lies 11 meV per atom below the crystal."]}, "run_times": {"this_property": ["Choice of a supercell: 3 s on 16 vCPUs (AMD EPYC).", "r²SCAN single point, 3 runs (4 atoms, 3,456 k-points, spin-polarised): 10 to 12 s each on 4 vCPUs, summing to 33 s.", "r²SCAN single point, 9 runs (64 atoms, spin-polarised): from 30 s (3×3×3 k-mesh) to 3.6 min (6×6×6 k-mesh) on 16 vCPUs (AMD EPYC), summing to 12 min.", "r²SCAN relaxation in a fixed cell, 8 runs (64 atoms, 3×3×3 k-mesh, spin-polarised): from 37 s to 1.9 min (both of those: 4 steps) on 16 vCPUs (AMD EPYC), summing to 7.8 min.", "Together these used 5.4 vCPU-hours.", "Its runs, timed or not, include those on the perfect crystal, but not any shared ones behind its elements' energies and its competing phases."]}}